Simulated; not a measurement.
{"formula": "LiTl2CuSe2", "space_group": "Ibam", "property": "effective masses", "method": {"name": "r²SCAN+rVV10 without spin–orbit coupling or phonons, as the bare bands' conductivity masses, averaged over each edge's carriers at 300 K", "program": "The DFT code and BoltzTraP2 26.3.1", "known_error": "In our tests against HSE06 with spin–orbit coupling, r²SCAN's mean masses were 8% off for the electrons of 12 semiconductors and 13% off for the holes of nine, which were mostly too light."}, "notes": ["The layers lie in the ac plane.", "A carrier's mass is the harmonic mean over directions.", "The distance to the next band is the least at one k-point, among the states within 0.1 eV of the edge.", "Spin–orbit coupling on its heavy atoms can change the masses markedly.", "Coordinates of k are in the reciprocal axes of the conventional cell.", "The remaining notes are on the crystal's structure and ground state.", "r²SCAN+rVV10 puts Cu's and Ag's filled d levels too high, so such a compound's gap is typically 0.6 to 1.1 eV too narrow, and can close.", "With spin–orbit coupling a gap in r²SCAN+rVV10 is usually too narrow, so it needn't be nearer the real one than the gap without."], "values": {"electron_mass_mₑ": 0.27, "electron_masses_by_direction_mₑ": {"along a": 0.19, "along b": 0.29, "along c": 0.42}, "electron_mass_within_layers_mₑ": 0.27, "electron_density_of_states_mass_mₑ": 0.59, "effective_density_of_conduction_states_at_300_K_per_cm3": 1.1e+19, "conduction_bottom_at": "near k = (0.26, 0, 0)", "distance_to_the_next_conduction_band_eV": 0.78, "hole_mass_mₑ": 0.61, "hole_masses_by_direction_mₑ": {"along c": 0.28, "along a": 1.3, "along b": 1.8}, "hole_mass_within_layers_mₑ": 0.46, "hole_density_of_states_mass_mₑ": 1.7, "effective_density_of_valence_states_at_300_K_per_cm3": 5.3e+19, "valence_top_at": "near k = (0, 0.94, 0.28)", "distance_to_the_next_valence_band_eV": 0.15}, "structure": {"cell": {"a": 5.795, "b": 16.476, "c": 5.746}, "sites": [["Li", "4a", 0, 0, 0.25], ["Tl", "8j", 0.2441, 0.3262, 0], ["Cu", "4b", 0.5, 0, 0.25], ["Se", "8j", 0.2463, 0.5901, 0]], "relaxed_in": "r²SCAN+rVV10", "starting_structure": "a calculated one from the Alexandria database"}, "ground_state": {"method": "r²SCAN+rVV10", "program": "dft", "energy_above_hull_meV_per_atom": 26, "magnetic_order": "none"}, "run_times": {"this_property": ["r²SCAN+rVV10 single point with band energies, 6 runs (12 atoms, 120 k-points): from 11 s (bands at 40 k-points) to 43 s (bands at 320 k-points) on 16 vCPUs (Intel Xeon), summing to 2.3 min.", "r²SCAN+rVV10 single point with band energies (12 atoms, 120 k-points, bands at 1 k-point): 32 s on 4 vCPUs (Intel Xeon).", "BoltzTraP2, band interpolation and Boltzmann transport (12 atoms, 6 bands, 753 irreducible k-points): 27 s on 4 vCPUs (AMD EPYC).", "Together these used 40 vCPU-minutes."]}}